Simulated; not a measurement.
{"formula": "Ba2Mn5Ge4", "space_group": "C2/m", "property": "relaxed structure and formation energy", "method": {"name": "r²SCAN", "program": "dft", "known_error": "On magnetic metals in our tests, it missed measured formation enthalpies by 0.08 eV per atom and volumes by 2% on average. Its competing phases and elements may have used any of our builds. Put on one zero, their energies agreed within 0.13 meV per atom in nine of ten, but about one magnetic run in fifty ended in another state."}, "notes": ["A learned potential took the relaxation's first steps, and DFT finished it. No distortion of lower symmetry was looked for, except any that an order of spins or orbitals brings, so the crystal may be unstable against one.", "The hull is built from a list of measured and predicted phases of these elements, in the same method. Most of those were relaxed by a learned potential and then loosely by DFT, which in a few left the potential's cell as it was.", "In our tests the cohesive energies of 22 transition metals missed by 0.4 eV per atom on average, and a compound carries its elements' errors in proportion.", "The states at the Fermi level are averaged over about 0.1 eV.", "A label such as Mn1 counts that element's sites, in the structure's order.", "The formation energy is relative to bcc Ba, antiferromagnetic δ-Mn (lower in r²SCAN than its usual form) and diamond Ge.", "Our list of phases has no other structure of this formula, so none was compared.", "r²SCAN can give a metal moments that are too large, or that the real one lacks, and can choose the wrong order.", "r²SCAN's large moments on Mn made several metals' volumes over 5% too large in our tests."], "caution": "Some of these results are doubtful; see the notes after them.", "values": {"formation_energy_eV_per_atom": -0.405, "energy_above_hull_meV_per_atom": 42, "cohesive_energy_eV_per_atom": 3.65, "band_gap_eV": 0.0, "states_at_fermi_level_per_eV_per_atom": 0.36, "unenhanced_sommerfeld_coefficient_mJ_per_K2_per_mol_of_atoms": 0.85, "density_g_per_cm3": 5.61, "volume_Å3_per_atom": 22.62, "magnetic_order": "ferrimagnetic", "kind_of_order_is_decided_in_this_method": false, "net_moment_μB_per_formula_unit": 3.56, "dimensions_of_bonding": 3, "is_polar": false, "nearest_neighbours_Å": {"Mn–Ge": 2.49, "Mn–Mn": 2.63, "Ba–Ge": 3.38}, "neighbours": {"Ba": "7 Ge at 3.38 to 3.70 Å, 8 Mn at 3.75 to 4.00 Å and 1 Ba at 4.09 Å", "Mn1": "6 Mn (2 at 2.63 and 4 at 2.84 Å) and 6 Ge (4 at 2.74 and 2 at 3.19 Å)", "Mn2": "4 Ge (1 at 2.49, 1 at 2.57 and 2 at 2.66 Å), 5 Mn (1 at 2.63, 2 at 2.92 and 2 at 3.02 Å) and 3 Ba (2 at 3.75 and 1 at 3.83 Å)", "Mn3": "4 Ge (2 at 2.49, 1 at 2.56 and 1 at 2.57 Å), 4 Mn (2 at 2.84 and 2 at 3.02 Å) and 4 Ba (1 at 3.86, 1 at 3.89 and 2 at 4.00 Å) [1 more Mn at 3.78 Å]", "Ge1": "4 Mn (2 at 2.49, 1 at 2.57 and 1 at 3.19 Å) and 5 Ba (2 at 3.47, 2 at 3.66 and 1 at 3.70 Å)", "Ge2": "7 Mn at 2.49 to 2.74 Å and 2 Ba at 3.38 Å"}, "shortest_distances_of_other_pairs_Å": {"Ge–Ge": 3.48}, "lowest_mixture_of_other_formulas": [{"formula": "BaMn2Ge2", "space_group": "I4/mmm", "share_of_atoms": 0.909, "formation_energy_eV_per_atom": -0.492, "structure_is_from": "the Materials Project"}, {"formula": "Mn", "share_of_atoms": 0.091}], "energy_above_that_mixture_meV_per_atom": 42}, "structure": {"cell": {"a": 13.304, "b": 4.242, "c": 10.296, "beta": 121.09}, "sites": [["Ba", "4i", 0.3212, 0, 0.3615], ["Mn", "2a", 0, 0, 0], ["Mn", "4i", 0.1628, 0, 0.9279], ["Mn", "4i", 0.4746, 0, 0.8017], ["Ge", "4i", 0.0311, 0, 0.3288], ["Ge", "4i", 0.3489, 0, 0.9245]], "relaxed_in": "r²SCAN", "before_relaxation": {"source": "a calculated one from the Open Quantum Materials Database", "space_group": "C2/m", "cell": {"a": 12.767, "b": 4.103, "c": 9.975, "beta": 119.02}, "sites": [["Ba", "4i", 0.3233, 0, 0.3658], ["Mn", "2a", 0, 0, 0], ["Mn", "4i", 0.1645, 0, 0.9336], ["Mn", "4i", 0.4912, 0, 0.8226], ["Ge", "4i", 0.0315, 0, 0.3094], ["Ge", "4i", 0.3467, 0, 0.9167]]}}, "notes_on_the_results": {"notes": ["The relaxed crystal is itself among the listed phases, one built by analogy with a form of Ba₂Ni₅Ge₄.", "The magnetic order is undecided, since the lowest states are too close to rank with confidence.", "In its magnetic order, a distortion shifts atoms by up to 0.05 Å, which is averaged out in the structure that is given."]}, "run_times": {"relaxation_and_ground_state": ["The learned potential PET-OMat, first guess at the structure, which DFT may not use (11 atoms): 9 s on 4 vCPUs (AMD EPYC).", "r²SCAN single point (11 atoms, 48 k-points, spin-polarised): 19 s on 4 vCPUs (AMD EPYC).", "r²SCAN single point, 36 runs (spin-polarised): from 7 s (11 atoms, 144 k-points, light settings) to 42 s (22 atoms, 72 k-points, light settings) on 16 vCPUs, summing to 11 min.", "r²SCAN relaxation, 6 runs (spin-polarised): from 28 s (22 atoms, 72 k-points, 5 steps) to 44 s (22 atoms, 90 k-points, 6 steps) on 16 vCPUs (AMD EPYC), summing to 3.6 min.", "r²SCAN single point with band energies (11 atoms, 400 k-points, bands at 270 k-points, spin-polarised): 62 s on 16 vCPUs (AMD EPYC).", "Together these used 4.1 vCPU-hours."]}}